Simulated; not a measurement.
{"formula": "LaRhGe2", "space_group": "Cmcm", "property": "shifts of the vibrations at Γ with pressure", "method": {"name": "harmonic modes at Γ, from force constants by perturbation theory in r²SCAN, in cells with 2% less and more volume, with the shape and atoms relaxed", "program": "The DFT code, with our own scripts for the modes and their slopes", "known_error": "In our only test on a metal, Sb, the slope was nearly twice the measured one, while in 14 insulators without moments, half of 62 measured slopes, all under 10 cm⁻¹ per GPa, were met within 0.4."}, "notes": ["A Grüneisen parameter is −d ln ν/d ln V, and a slope is that times the frequency over the bulk modulus, both at zero pressure and 0 K.", "In our tests, two codes' Grüneisen parameters differed by up to 0.15 for lines above 170 cm⁻¹, and mostly by up to 0.4 for those from 90 to 150, and none under 90 was compared. For a line near 90 cm⁻¹ that pressure softens fast, they were −5.9 and −4.4.", "In our tests on 20 non-magnetic metals in r²SCAN, 1.5 times the k-points along each axis changed the highest line's Grüneisen parameter by 3% or less in 18, and by 10 and 14% in the other two.", "The k-points can move a metal's low modes far: in our tests a denser mesh raised one by half in one metal, and made a large imaginary one real in another."], "caution": "Some of these results are doubtful; see the notes after them.", "structure": {"cell": {"a": 4.403, "b": 17.262, "c": 4.356}, "sites": [["La", "4c", 0, 0.1083, 0.25], ["Rh", "4c", 0, 0.3189, 0.25], ["Ge", "4c", 0, 0.4586, 0.25], ["Ge", "4c", 0, 0.7499, 0.25]], "relaxed_in": "r²SCAN", "starting_structure": "a calculated one from the Materials Project"}, "values": {"highest_mode_slope_cm-1_per_GPa": 3.8, "highest_mode_gruneisen_parameter": 1.58, "least_gruneisen_parameter_of_modes_from_50_cm-1": 0.1, "modes": [{"frequency_cm-1": 56, "symmetry": "B1g", "allowed_in": "Raman", "gruneisen_parameter": 1.2, "slope_cm-1_per_GPa": 0.6, "kinetic_energy_and_motion": "Ge 70%, La 25%"}, {"frequency_cm-1": 80, "symmetry": "B3u", "allowed_in": "infrared", "gruneisen_parameter": 1.3, "slope_cm-1_per_GPa": 1.0, "kinetic_energy_and_motion": "Ge 53%, Rh 33%"}, {"frequency_cm-1": 83, "symmetry": "B1u", "allowed_in": "infrared", "gruneisen_parameter": 1.0, "slope_cm-1_per_GPa": 0.8, "kinetic_energy_and_motion": "Ge 56%, Rh 32%"}, {"frequency_cm-1": 83, "symmetry": "B3g", "allowed_in": "Raman", "gruneisen_parameter": 0.2, "slope_cm-1_per_GPa": 0.1, "kinetic_energy_and_motion": "Rh 62%, Ge 37%"}, {"frequency_cm-1": 85, "symmetry": "B3g", "allowed_in": "Raman", "gruneisen_parameter": 2.2, "slope_cm-1_per_GPa": 1.8, "kinetic_energy_and_motion": "La 90%"}, {"frequency_cm-1": 89, "symmetry": "B1g", "allowed_in": "Raman", "gruneisen_parameter": 0.1, "slope_cm-1_per_GPa": 0.1, "kinetic_energy_and_motion": "Rh 60%, Ge 36%"}, {"frequency_cm-1": 104, "symmetry": "Ag", "allowed_in": "Raman", "gruneisen_parameter": 1.9, "slope_cm-1_per_GPa": 1.9, "kinetic_energy_and_motion": "La 96%"}, {"frequency_cm-1": 113, "symmetry": "B1g", "allowed_in": "Raman", "gruneisen_parameter": 1.7, "slope_cm-1_per_GPa": 1.8, "kinetic_energy_and_motion": "La 70%, Ge 30%"}, {"frequency_cm-1": 118, "symmetry": "B2u", "allowed_in": "infrared", "gruneisen_parameter": 1.8, "slope_cm-1_per_GPa": 2.0, "kinetic_energy_and_motion": "La 62%, Rh 20%, Ge 18%"}, {"frequency_cm-1": 124, "symmetry": "B1u", "allowed_in": "infrared", "gruneisen_parameter": 2.0, "slope_cm-1_per_GPa": 2.3, "kinetic_energy_and_motion": "La 52%, Ge 46%"}, {"frequency_cm-1": 134, "symmetry": "B3u", "allowed_in": "infrared", "gruneisen_parameter": 2.1, "slope_cm-1_per_GPa": 2.6, "kinetic_energy_and_motion": "La 50%, Ge 47%"}, {"frequency_cm-1": 157, "symmetry": "Ag", "allowed_in": "Raman", "gruneisen_parameter": 1.4, "slope_cm-1_per_GPa": 2.1, "kinetic_energy_and_motion": "Rh 60%, Ge 36%"}, {"frequency_cm-1": 167, "symmetry": "Ag", "allowed_in": "Raman", "gruneisen_parameter": 1.2, "slope_cm-1_per_GPa": 1.9, "kinetic_energy_and_motion": "Ge 97%"}, {"frequency_cm-1": 176, "symmetry": "B3g", "allowed_in": "Raman", "gruneisen_parameter": 2.78, "slope_cm-1_per_GPa": 4.6, "kinetic_energy_and_motion": "Ge 90%"}, {"frequency_cm-1": 179, "symmetry": "B2u", "allowed_in": "infrared", "gruneisen_parameter": 1.36, "slope_cm-1_per_GPa": 2.3, "kinetic_energy_and_motion": "Ge 98%"}, {"frequency_cm-1": 201, "symmetry": "B3u", "allowed_in": "infrared", "gruneisen_parameter": 1.98, "slope_cm-1_per_GPa": 3.8, "kinetic_energy_and_motion": "Ge 62%, Rh 38%; stretches Rh–Ge"}, {"frequency_cm-1": 213, "symmetry": "B1u", "allowed_in": "infrared", "gruneisen_parameter": 1.51, "slope_cm-1_per_GPa": 3.0, "kinetic_energy_and_motion": "Ge 61%, Rh 39%; stretches Rh–Ge"}, {"frequency_cm-1": 233, "symmetry": "B1g", "allowed_in": "Raman", "gruneisen_parameter": 1.93, "slope_cm-1_per_GPa": 4.2, "kinetic_energy_and_motion": "Ge 64%, Rh 35%; stretches Rh–Ge"}, {"frequency_cm-1": 240, "symmetry": "B2u", "allowed_in": "infrared", "gruneisen_parameter": 1.72, "slope_cm-1_per_GPa": 3.9, "kinetic_energy_and_motion": "Rh 54%, Ge 46%; stretches Rh–Ge"}, {"frequency_cm-1": 244, "symmetry": "B3g", "allowed_in": "Raman", "gruneisen_parameter": 1.56, "slope_cm-1_per_GPa": 3.6, "kinetic_energy_and_motion": "Ge 63%, Rh 36%; stretches Rh–Ge"}, {"frequency_cm-1": 255, "symmetry": "Ag", "allowed_in": "Raman", "gruneisen_parameter": 1.58, "slope_cm-1_per_GPa": 3.8, "kinetic_energy_and_motion": "Ge 65%, Rh 35%; stretches Rh–Ge"}], "bulk_modulus_GPa": 106, "percent_change_of_axes_for_1_percent_of_volume": {"a": 0.42, "b": 0.23, "c": 0.35}}, "ground_state": {"method": "r²SCAN", "program": "dft", "energy_above_hull_meV_per_atom": 0, "magnetic_order": "none"}, "notes_on_the_results": {"notes": ["If it's really a metal, free electrons largely hide the infrared lines.", "A separate calculation of its harmonic spectrum, by frozen waves, found no imaginary mode at its own wavevectors.", "The remaining notes are on the crystal's structure and ground state.", "Learned potentials relaxed some other structures of this formula and put them higher, and DFT didn't calculate them, so one may still be lower."]}, "run_times": {"this_property": ["r²SCAN relaxation in a fixed cell, 6 runs (8 atoms, 512 k-points): from 10 s (2 steps) to 19 s (4 steps) on 16 vCPUs (AMD EPYC), summing to 89 s.", "r²SCAN DFPT Γ-point phonons with their ground state, 3 runs (8 atoms, 512 k-points): 13 to 18 min each on 16 vCPUs (AMD EPYC), summing to 46 min.", "Together these used 13 vCPU-hours."]}}